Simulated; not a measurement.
{"series": "Core levels after a step on hydroxylated monoclinic ZrO₂(001), with 7.5 bridging OH per nm²: a precursor of Zr binds at O–H and loses NMe₂ as HNMe₂", "what_changes": "the rest of the precursor", "about": "These values are gathered from the members' own records, and the series may have further members that aren't given here. A pair of members is compared in the methods that have both. The methods disagree on it if two put it in opposite orders, each by more than any stated margin, and it's otherwise too close to tell if one is within that margin. Signs are counted likewise. A percentage is null where the mean size is within the margin. Agreement between methods doesn't show that they're right.", "quantities": [{"quantity": "Zr 3d5/2 binding energy from the clean face's vacuum level, in eV", "methods_and_checks": ["Plane-wave PAW DFT in VASP 6.6.1, as the difference of total energies with and without a core hole, corrected on a surface for the hole's periodic images. Each functional takes the same structure, which r²SCAN+rVV10 in our DFT code relaxed, mostly from a learned potential's proposal. Each element's binding energies are tied to one measured line, so the functionals' agreement on their size shows little, and it's their changes between members that test them. The runs have a frozen core, and on our test molecules r²SCAN's 2p shifts of Al, Si, P and S were on average 6 to 7% larger than all-electron PySCF's, by up to 0.6 eV, and some metals' were off by as large a share or more. A small shift whose initial- and final-state parts nearly cancel can be off by a larger one. A member with unlike atoms of an element gives the sort that its note names. Unless the quantity names an element, that atom can be of another element from one member to the next, as the one that binds comes first. Outside metals each face has its own zero, its vacuum level, so a change of binding energy between faces includes that of their potentials, and spectra wouldn't show it as it stands. Members can differ in their site and coverage, and their own records have the known errors."], "members": [{"member": "Zr(NMe₂)₄", "note": "3d5/2 of Zr in C6H18N3Zr, bonded to 3 N, and to 3 O of the surface; its own record has a doubt; its sort is unchecked against measurements", "r²SCAN": 185.64, "HSE06": 185.65, "PBEsol": 185.3}, {"member": "ZrCp(NMe₂)₃", "note": "3d5/2 of Zr in C9H17N2Zr, bonded to 2 N and 5 C, and to 3 O of the surface; its sort is unchecked against measurements", "r²SCAN": 186.04, "HSE06": 186.01, "PBEsol": 185.71}], "agreement": {"margin": 0.1, "all methods": {"on_each_member's_sign": {"agree": 2, "disagree": 0}, "on_each_pair's_order": {"agree": 1, "disagree": 0}}, "HSE06 against r²SCAN": {"on_each_member's_sign": {"agree": 2, "disagree": 0}, "on_each_pair's_order": {"agree": 1, "disagree": 0}, "mean_difference": -0.01, "mean_absolute_difference_as_percent_of_the_mean_size": 0.0, "mean_absolute_difference_in_changes_between_members_as_percent_of_their_mean_size": 10.0}, "PBEsol against r²SCAN": {"on_each_member's_sign": {"agree": 2, "disagree": 0}, "on_each_pair's_order": {"agree": 1, "disagree": 0}, "mean_difference": -0.335, "mean_absolute_difference_as_percent_of_the_mean_size": 0.2, "mean_absolute_difference_in_changes_between_members_as_percent_of_their_mean_size": 2.5}}}, {"quantity": "N 1s binding energy from the clean face's vacuum level, in eV", "methods_and_checks": ["Plane-wave PAW DFT in VASP 6.6.1, as the difference of total energies with and without a core hole, corrected on a surface for the hole's periodic images. Each functional takes the same structure, which r²SCAN+rVV10 in our DFT code relaxed, mostly from a learned potential's proposal. Each element's binding energies are tied to one measured line, so the functionals' agreement on their size shows little, and it's their changes between members that test them. The runs have a frozen core, and on our test molecules r²SCAN's 2p shifts of Al, Si, P and S were on average 6 to 7% larger than all-electron PySCF's, by up to 0.6 eV, and some metals' were off by as large a share or more. A small shift whose initial- and final-state parts nearly cancel can be off by a larger one. A member with unlike atoms of an element gives the sort that its note names. Unless the quantity names an element, that atom can be of another element from one member to the next, as the one that binds comes first. Outside metals each face has its own zero, its vacuum level, so a change of binding energy between faces includes that of their potentials, and spectra wouldn't show it as it stands. Members can differ in their site and coverage, and their own records have the known errors."], "members": [{"member": "Zr(NMe₂)₄", "note": "1s of N in C6H18N3Zr, bonded to 2 C and Zr, and to Zr of the surface; its own record has a doubt; its sort is unchecked against measurements", "r²SCAN": 402.81, "HSE06": 402.91, "PBEsol": 402.95}, {"member": "ZrCp(NMe₂)₃", "note": "1s of N in C9H17N2Zr, bonded to 2 C and Zr, and to Zr of the surface; its sort is unchecked against measurements", "r²SCAN": 402.82, "HSE06": 402.92, "PBEsol": 402.97}], "agreement": {"margin": 0.1, "all methods": {"on_each_member's_sign": {"agree": 2, "disagree": 0}, "on_each_pair's_order": {"agree": 0, "disagree": 0, "too_close_to_tell": 1}}, "HSE06 against r²SCAN": {"on_each_member's_sign": {"agree": 2, "disagree": 0}, "on_each_pair's_order": {"agree": 0, "disagree": 0, "too_close_to_tell": 1}, "mean_difference": 0.1, "mean_absolute_difference_as_percent_of_the_mean_size": 0.0, "mean_absolute_difference_in_changes_between_members_as_percent_of_their_mean_size": null}, "PBEsol against r²SCAN": {"on_each_member's_sign": {"agree": 2, "disagree": 0}, "on_each_pair's_order": {"agree": 0, "disagree": 0, "too_close_to_tell": 1}, "mean_difference": 0.145, "mean_absolute_difference_as_percent_of_the_mean_size": 0.0, "mean_absolute_difference_in_changes_between_members_as_percent_of_their_mean_size": null}}}, {"quantity": "C 1s binding energy from the clean face's vacuum level, in eV", "methods_and_checks": ["Plane-wave PAW DFT in VASP 6.6.1, as the difference of total energies with and without a core hole, corrected on a surface for the hole's periodic images. Each functional takes the same structure, which r²SCAN+rVV10 in our DFT code relaxed, mostly from a learned potential's proposal. Each element's binding energies are tied to one measured line, so the functionals' agreement on their size shows little, and it's their changes between members that test them. The runs have a frozen core, and on our test molecules r²SCAN's 2p shifts of Al, Si, P and S were on average 6 to 7% larger than all-electron PySCF's, by up to 0.6 eV, and some metals' were off by as large a share or more. A small shift whose initial- and final-state parts nearly cancel can be off by a larger one. A member with unlike atoms of an element gives the sort that its note names. Unless the quantity names an element, that atom can be of another element from one member to the next, as the one that binds comes first. Outside metals each face has its own zero, its vacuum level, so a change of binding energy between faces includes that of their potentials, and spectra wouldn't show it as it stands. Members can differ in their site and coverage, and their own records have the known errors."], "members": [{"member": "Zr(NMe₂)₄", "note": "1s of C in C6H18N3Zr, bonded to 3 H and N; its own record has a doubt; its sort is unchecked against measurements", "r²SCAN": 290.43, "HSE06": 290.48, "PBEsol": 290.38}, {"member": "ZrCp(NMe₂)₃", "note": "1s of C in C9H17N2Zr, bonded to 3 H and N; the mean of 2 at 289.78 and 2 at 290.39 in r²SCAN; its sort is unchecked against measurements", "r²SCAN": 290.09, "HSE06": 290.12, "PBEsol": 290.04}], "agreement": {"margin": 0.1, "all methods": {"on_each_member's_sign": {"agree": 2, "disagree": 0}, "on_each_pair's_order": {"agree": 1, "disagree": 0}}, "HSE06 against r²SCAN": {"on_each_member's_sign": {"agree": 2, "disagree": 0}, "on_each_pair's_order": {"agree": 1, "disagree": 0}, "mean_difference": 0.04, "mean_absolute_difference_as_percent_of_the_mean_size": 0.0, "mean_absolute_difference_in_changes_between_members_as_percent_of_their_mean_size": 5.9}, "PBEsol against r²SCAN": {"on_each_member's_sign": {"agree": 2, "disagree": 0}, "on_each_pair's_order": {"agree": 1, "disagree": 0}, "mean_difference": -0.05, "mean_absolute_difference_as_percent_of_the_mean_size": 0.0, "mean_absolute_difference_in_changes_between_members_as_percent_of_their_mean_size": 0.0}}}, {"quantity": "shift from the substrate's own line, of a surface atom that the species has changed, in eV", "methods_and_checks": ["Plane-wave PAW DFT in VASP 6.6.1, as the difference of total energies with and without a core hole, corrected on a surface for the hole's periodic images. Each functional takes the same structure, which r²SCAN+rVV10 in our DFT code relaxed, mostly from a learned potential's proposal. Each element's binding energies are tied to one measured line, so the functionals' agreement on their size shows little, and it's their changes between members that test them. The runs have a frozen core, and on our test molecules r²SCAN's 2p shifts of Al, Si, P and S were on average 6 to 7% larger than all-electron PySCF's, by up to 0.6 eV, and some metals' were off by as large a share or more. A small shift whose initial- and final-state parts nearly cancel can be off by a larger one. A member with unlike atoms of an element gives the sort that its note names. Unless the quantity names an element, that atom can be of another element from one member to the next, as the one that binds comes first. Outside metals each face has its own zero, its vacuum level, so a change of binding energy between faces includes that of their potentials, and spectra wouldn't show it as it stands. Members can differ in their site and coverage, and their own records have the known errors."], "members": [{"member": "Zr(NMe₂)₄", "note": "1s of surface O bonded to 2 Zr, and to Zr of the species; its own record has a doubt; its sort is unchecked against measurements", "r²SCAN": -0.43, "HSE06": -0.43, "PBEsol": -0.42}, {"member": "ZrCp(NMe₂)₃", "note": "1s of surface O bonded to 2 Zr, and to Zr of the species; its sort is unchecked against measurements", "r²SCAN": -0.42, "HSE06": -0.44, "PBEsol": -0.39}], "agreement": {"margin": 0.1, "all methods": {"on_each_member's_sign": {"agree": 2, "disagree": 0}, "on_each_pair's_order": {"agree": 0, "disagree": 0, "too_close_to_tell": 1}}, "HSE06 against r²SCAN": {"on_each_member's_sign": {"agree": 2, "disagree": 0}, "on_each_pair's_order": {"agree": 0, "disagree": 0, "too_close_to_tell": 1}, "mean_difference": -0.01, "mean_absolute_difference_as_percent_of_the_mean_size": 2.4, "mean_absolute_difference_in_changes_between_members_as_percent_of_their_mean_size": null}, "PBEsol against r²SCAN": {"on_each_member's_sign": {"agree": 2, "disagree": 0}, "on_each_pair's_order": {"agree": 0, "disagree": 0, "too_close_to_tell": 1}, "mean_difference": 0.02, "mean_absolute_difference_as_percent_of_the_mean_size": 4.7, "mean_absolute_difference_in_changes_between_members_as_percent_of_their_mean_size": null}}}]}